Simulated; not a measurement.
{"formula": "BaSr2In3", "space_group": "P4/mmm", "property": "relaxed structure and formation energy", "method": {"name": "r²SCAN", "program": "dft", "known_error": "On alloys and other crystals with few anions or none in our tests, it missed measured formation enthalpies by 0.05 eV per atom and volumes by 1.5% on average. Its competing phases and elements may have used any of our builds. Put on one zero, their energies agreed within 0.13 meV per atom in nine of ten, but about one magnetic run in fifty ended in another state."}, "notes": ["A learned potential took the relaxation's first steps, and DFT finished it. No distortion of lower symmetry was looked for, except any that an order of spins or orbitals brings, so the crystal may be unstable against one.", "The hull is built from a list of measured and predicted phases of these elements, in the same method. Most of those were relaxed by a learned potential and then loosely by DFT, which in a few left the potential's cell as it was.", "The states at the Fermi level are averaged over about 0.1 eV.", "A label such as In1 counts that element's sites, in the structure's order.", "The formation energy is relative to bcc Ba, fcc Sr (ferromagnetic in r²SCAN, unlike the real metal; the moments lower that metal by about 8 meV per Sr atom) and tetragonal In.", "Our list of phases has no other structure of this formula, so none was compared."], "structure": {"cell": {"a": 4.121, "c": 12.401}, "sites": [["Ba", "1a", 0, 0, 0], ["Sr", "2g", 0, 0, 0.3393], ["In", "1d", 0.5, 0.5, 0.5], ["In", "2h", 0.5, 0.5, 0.1824]], "relaxed_in": "r²SCAN", "before_relaxation": {"source": "a calculated one from the Alexandria database", "space_group": "P4/mmm", "cell": {"a": 4.154, "c": 12.364}, "sites": [["Ba", "1a", 0, 0, 0], ["Sr", "2g", 0, 0, 0.3394], ["In", "1d", 0.5, 0.5, 0.5], ["In", "2h", 0.5, 0.5, 0.1824]]}}, "values": {"formation_energy_eV_per_atom": -0.532, "energy_above_hull_meV_per_atom": 37, "cohesive_energy_eV_per_atom": 2.67, "band_gap_eV": 0.0, "states_at_fermi_level_per_eV_per_atom": 0.6, "unenhanced_sommerfeld_coefficient_mJ_per_K2_per_mol_of_atoms": 1.42, "density_g_per_cm3": 5.18, "volume_Å3_per_atom": 35.1, "magnetic_order": "none", "dimensions_of_bonding": 3, "is_polar": false, "nearest_neighbours_Å": {"Sr–In": 3.5, "Ba–In": 3.69}, "neighbours": {"Ba": "8 In at 3.69 Å, 4 Ba at 4.12 Å and 2 Sr at 4.21 Å", "Sr": "8 In (4 at 3.50 and 4 at 3.53 Å), 5 Sr (1 at 3.99 and 4 at 4.12 Å) and 1 Ba at 4.21 Å", "In1": "8 Sr at 3.53 Å", "In2": "4 Sr at 3.50 Å and 4 Ba at 3.69 Å"}, "shortest_distances_of_other_pairs_Å": {"In–In": 3.94}, "lowest_mixture_of_other_formulas": [{"formula": "SrIn", "space_group": "Fdd2", "share_of_atoms": 0.667, "formation_energy_eV_per_atom": -0.564, "structure_is_from": "the Materials Project"}, {"formula": "BaIn", "space_group": "Cmcm", "share_of_atoms": 0.333, "formation_energy_eV_per_atom": -0.579, "structure_is_from": "the Materials Project"}], "energy_above_that_mixture_meV_per_atom": 37}, "notes_on_the_results": {"notes": ["The relaxed crystal is itself among the listed phases, one from Alexandria.", "No lower state came from starting with parallel or opposed spins."]}, "run_times": {"relaxation_and_ground_state": ["The learned potential PET-MAD, first guess at the structure, which DFT may not use (6 atoms): 13 s on 4 vCPUs (AMD EPYC).", "r²SCAN single point, 9 runs: from 6 s (6 atoms, 144 k-points, light settings) to 33 s (12 atoms, 72 k-points, spin-polarised, light settings) on 4 vCPUs (AMD EPYC), summing to 2.4 min.", "r²SCAN relaxation (6 atoms, 243 k-points, 5 steps): 15 s on 4 vCPUs (AMD EPYC).", "r²SCAN relaxation (6 atoms, 432 k-points, 4 steps): 11 s on 16 vCPUs (AMD EPYC).", "r²SCAN single point with band energies (6 atoms, 196 k-points, bands at 121 k-points): 13 s on 4 vCPUs (AMD EPYC).", "Together these used 15 vCPU-minutes."]}}